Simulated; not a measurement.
{"formula": "PrNi4Cd", "space_group": "F-43m", "property": "orbital make-up of the electronic states", "method": {"name": "r²SCAN, with Löwdin's projections of the states", "program": "our DFT code", "known_error": "In our tests on 61 crystals, our DFT code and VASP agreed within 0.05 eV on a centre and 1 point on a share nine times in ten, but another choice of orbitals often changes a share by 10 to 60% of itself, and typically moves a centre by 0.1 eV, or by 0.3 for an early metal's d and 0.7 for a metal's p."}, "notes": ["Our DFT code projects the states on free atoms' orbitals, made orthogonal by Löwdin's method, and our own script averages over energy, so counts and shares are approximate.", "A shell's centre is the mean energy of the middle 80% of its filled states, over all its element's atoms, and its marks are the means around their 10% and 90% points. Its count includes its share of the bonds, so a formally empty shell has one too.", "In our tests against measurement (in arXiv:1505.05245 and arXiv:2007.11150), r²SCAN put the d states of Zn and Cd 1.6 to 3.2 eV too high.", "Energies are from the Fermi level, and states are counted down to −12 eV, or −17 for Pr 5d and Cd 4d. A shell may have gaps between its marks, so its centre is a mean and needn't be a level. Weight in a distant band can pull a mark far out, and the centre too.", "Densities of states are of both spins, and are converged to about 5%, except beside narrow peaks and in dips. Those at the Fermi level are averaged over about 0.1 eV, so beside a steep edge they take in its tail.", "The rest of the states lies in shells that aren't named, such as most elements' outer s, or in no orbital, as between the atoms. Most metals' empty p shells aren't projected on, so their neighbours' counts and shares take in part of that weight.", "The d shell of Pr is wide enough to take in part of the neighbours' states, so its weight in the filled states and at the Fermi level can be too high.", "The remaining notes are on the crystal's structure and ground state.", "Pr is calculated as trivalent, with its 4f electrons held in the core, so their moment and levels are left out. Its PAW file is pslibrary's, regenerated with an added f projector that was set by agreement with VASP."], "caution": "The crystal's structure or ground state is in some doubt; see the notes after the results.", "values": {"filled_shells": {"Pr 5d": {"electrons_per_atom": 3.0, "centre_eV": -2.64, "lower_mark_eV": -5.1, "upper_mark_eV": -0.8}, "Ni 3d": {"electrons_per_atom": 8.9, "centre_eV": -1.62, "lower_mark_eV": -3.0, "upper_mark_eV": -0.6}, "Cd 4d": {"electrons_per_atom": 9.9, "centre_eV": -9.1, "lower_mark_eV": -9.2, "upper_mark_eV": -9.0}}, "states_at_the_fermi_level_per_eV_per_atom": 0.46, "mean_states_per_eV_per_atom_in_ranges_from_the_fermi_level": {"−1.5 to 0 eV": 2.06, "−0.3 to 0 eV": 0.77, "0 to 0.3 eV": 0.45, "0 to 1.5 eV": 0.52}, "shares_at_the_fermi_level_percent": {"Ni 3d": 77, "Pr 5d": 7, "the rest": 16}, "states_at_the_fermi_level_per_eV_per_atom_of_its_element": {"Pr 5d": 0.19, "Ni 3d": 0.53, "Cd 4d": 0.003}}, "structure": {"cell": {"a": 7.092}, "sites": [["Pr", "4a", 0, 0, 0], ["Ni", "16e", 0.6232, 0.6232, 0.6232], ["Cd", "4c", 0.25, 0.25, 0.25]], "relaxed_in": "r²SCAN", "starting_structure": "a calculated one from the Materials Project"}, "ground_state": {"method": "r²SCAN", "program": "our DFT code", "energy_above_hull_meV_per_atom": 12, "magnetic_order_without_4f_moments": "ferromagnetic"}, "notes_on_the_results": {"notes": ["Within 1.5 eV of the Fermi level the density of states, per eV and atom and averaged over about 0.1 eV, is highest (3.31) at −0.80 eV. It stays above half of that from −2.58 to −0.63 eV, which reaches beyond those 1.5 eV. Within 1.5 eV of the Fermi level it is lowest (0.41) at the upper end of that range.", "The remaining notes are on the crystal's structure and ground state.", "DFT often gives a metal weak moments, outside its 4f shells, that the real one lacks, so this one's may not be real."]}, "run_times": {"this_property": ["Our DFT code, r²SCAN single point with density of states (6 atoms, 9×9×9 k-mesh, 16×16×16 k-mesh for the density of states, spin-polarised): 75 s on 4 vCPUs (AMD EPYC)."]}}